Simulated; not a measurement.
{"formula": "La2Pt4Sn3Ge", "space_group": "P-4m2", "property": "Mössbauer parameters", "of": {"nucleus": "119Sn"}, "method": {"name": "r²SCAN", "program": "dft", "known_error": "In our tests its isomer shifts missed 27 measured ones by 0.12 mm/s on average, and its splittings were typically a quarter off, and too large for tin(II)."}, "notes": ["The parameters are for atoms at rest. Velocities are for the γ ray of 23.87 keV. The splitting has the sign of eQVzz, for the excited level's tabulated quadrupole moment Q of −132 mb (Stone, IAEA, INDC(NDS)-0833, 2021). A site's number counts its element's sites in the structure's order.", "The isomer shift is against CaSnO₃ or SnO₂, from the density at the nucleus by a straight line that is fitted to the measured shifts of 27 sites. How well it ranks similar crystals hasn't been tested.", "Spin–orbit coupling is left out, which can move the gradients at and beside Pt and Sn. In our tests it moved some heavy elements' by next to nothing, and Bi's in Bi₂Se₃ by over half."], "structure": {"cell": {"a": 4.609, "c": 10.371}, "sites": [["La", "2g", 0, 0.5, 0.2536], ["Pt", "1a", 0, 0, 0], ["Pt", "1b", 0.5, 0.5, 0], ["Pt", "2g", 0, 0.5, 0.6174], ["Sn", "1c", 0.5, 0.5, 0.5], ["Sn", "2g", 0, 0.5, 0.8704], ["Ge", "1d", 0, 0, 0.5]], "relaxed_in": "r²SCAN", "starting_structure": "a calculated one from the Alexandria database"}, "values": {"sites": {"Sn1": {"isomer_shift_mm_per_s": 1.61, "quadrupole_splitting_mm_per_s": 0.84, "Vzz_1e21_V_per_m2": -10.1, "asymmetry": 0, "Vzz_axis": "along c"}, "Sn2": {"isomer_shift_mm_per_s": 1.56, "quadrupole_splitting_mm_per_s": 0.05, "Vzz_1e21_V_per_m2": -0.59, "asymmetry": 0.05, "Vzz_axis": "along c (towards a neighbouring Pt)"}}, "mean_isomer_shift_mm_per_s": 1.58}, "ground_state": {"method": "r²SCAN", "program": "dft", "energy_above_hull_meV_per_atom": 42, "magnetic_order": "none"}, "notes_on_the_results": {"notes": ["At Sn2, a coarser mesh of k-points changes the quadrupole splitting by 0.01 mm/s.", "By Löwdin's projections, Sn1's valence shell holds 1.35 s and 2.79 p electrons, of which the p orbital along the axis of Vzz holds 1.05 electrons, and the two across it 0.87 each on average; Sn2's valence shell holds 1.39 s and 2.89 p electrons, of which the p orbital along the axis of Vzz holds 0.94 electrons, and the two across it 0.97 each on average. These counts move charge from anions to cations, so they compare only between sites with like neighbours, and to about 0.03 electron. In our tests an imbalance of under 0.2 electron followed the gradient poorly. In a few test crystals an s electron was worth about +3.6 mm/s of shift, and a p electron −0.4."]}, "run_times": {"this_property": ["r²SCAN single point with electric field gradients (10 atoms, 1,800 k-points): 25 s on 16 vCPUs (AMD EPYC).", "r²SCAN single point with electric field gradients (10 atoms, 800 k-points): 79 s on 4 vCPUs (AMD EPYC).", "r²SCAN single point (10 atoms, 384 k-points): 42 s on 4 vCPUs (AMD EPYC).", "Together these used 15 vCPU-minutes."]}}